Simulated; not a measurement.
{"formula": "Sr2FeCrAsO3", "space_group": "P4/nmm", "property": "phonon spectrum", "method": {"name": "harmonic phonons by finite displacements in r²SCAN", "program": "The DFT code for the forces and phonopy 4.13 for the interpolation, with our own scripts for the force constants and sums", "known_error": "In our tests of r²SCAN on magnetic insulators, mostly with a U, the highest optical frequency at Γ, without any longitudinal shift, was typically 1% from the measured one and at worst 35% (17 crystals), and the entropy, which lacks the spins' part, up to 22% too low (4)."}, "notes": ["The force constants are from frozen waves at 10 distinct wavevectors, on a superlattice that is at least 11 Å across.", "Its magnetic state has less symmetry than its space group, as has any distortion that comes with it, which can split modes, and where it makes two kinds of one named point, the softer is listed.", "The LO–TO splitting is from Born charges and ε∞ found by perturbation theory with PBEsol+U, on the crystal as relaxed in PBEsol+U, with a U of 2.8 eV on Cr and 3.5 eV on Fe, so the longitudinal modes and the highest frequency are less sure than the rest.", "The optical frequencies at Γ are without the shift of the longitudinal modes.", "The sums over the modes are given whether or not the crystal survives to each temperature, and leave out anharmonicity, thermal expansion and the spins' part.", "An instability between the calculated wavevectors could be missed, as could a weak one to a uniform strain.", "The Debye temperature is that of a Debye spectrum with the same mean frequency, and can lie far from the usual one, which rests on the sound waves.", "The dispersion's lines are in the reciprocal axes of the conventional cell, and run from Γ up to the wave that doubles the primitive cell. A point with * is interpolated, which is least sure for the lowest branches, and can make a real mode imaginary. At ζ = 0 the longitudinal modes have their shift for that direction. The moments make some equivalent directions unlike. Each line is only one of those, and its indices don't say which.", "The remaining notes are on the crystal's structure and ground state.", "In square sheets of Fe in tetrahedra, r²SCAN gives moments that are too large, and often a gap. Real crystals with such sheets are mostly metals, with smaller moments or, as in FeSe and LiFeAs, no magnetic order.", "r²SCAN can choose the wrong magnetic order, or give one to a crystal that really has none."], "caution": "The crystal's structure or ground state is in some doubt; see the notes after the results.", "structure": {"origin_choice": 2, "cell": {"a": 3.931, "c": 15.805}, "sites": [["Sr", "2c", 0.25, 0.25, 0.1967], ["Sr", "2c", 0.25, 0.25, 0.415], ["Fe", "2a", 0.75, 0.25, 0], ["Cr", "2c", 0.25, 0.25, 0.6885], ["As", "2c", 0.25, 0.25, 0.9088], ["O", "2c", 0.25, 0.25, 0.5695], ["O", "4f", 0.75, 0.25, 0.2967]], "relaxed_in": "r²SCAN", "starting_structure": "a calculated one from the Materials Project"}, "values": {"has_imaginary_modes": false, "highest_frequency_cm-1": 699, "optical_frequencies_at_gamma_cm-1": [62, 65, 69, 69, 78, 99, 113, 114, 116, 117, 117, 148, 159, 166, 172, 179, 184, 186, 199, 201, 214, 218, 226, 232, 237, 242, 245, 248, 252, 276, 280, 296, 297, 377, 378, 380, 380, 414, 442, 500, 500, 507, 507, 628, 661], "highest_longitudinal_frequency_at_gamma_cm-1": 694, "frequencies_at_zone_boundary_cm-1": {"Z": [33, 34, 36, 37, 46, 54, 85, 86, 92, 106, 115, 116, 120, 135, 147, 159, 166, 168, 172, 178, 199, 201, 204, 214, 226, 233, 237, 241, 243, 246, 248, 252, 277, 280, 296, 296, 378, 378, 380, 380, 442, 449, 500, 500, 507, 507, 661, 699], "R": [90, 90, 98, 98, 108, 108, 120, 120, 127, 127, 128, 128, 138, 138, 162, 164, 172, 172, 187, 187, 215, 215, 221, 221, 226, 227, 246, 247, 257, 258, 273, 273, 307, 307, 350, 350, 361, 361, 364, 364, 456, 456, 490, 490, 598, 598, 660, 660], "X": [91, 92, 98, 98, 108, 109, 116, 116, 128, 128, 130, 130, 139, 139, 163, 164, 172, 172, 187, 187, 215, 215, 221, 221, 226, 227, 246, 247, 257, 258, 273, 273, 307, 307, 350, 350, 361, 361, 364, 364, 456, 456, 490, 490, 598, 598, 660, 660], "M": [102, 108, 111, 112, 114, 123, 125, 126, 132, 133, 136, 140, 145, 146, 158, 164, 164, 169, 173, 188, 195, 197, 217, 218, 218, 218, 234, 241, 246, 251, 264, 279, 319, 320, 326, 326, 379, 379, 384, 384, 474, 474, 543, 543, 598, 598, 694, 695], "A": [103, 107, 111, 112, 115, 123, 127, 127, 130, 132, 136, 137, 148, 152, 158, 164, 165, 166, 166, 192, 195, 200, 215, 216, 218, 218, 234, 240, 246, 251, 264, 279, 319, 320, 326, 326, 379, 379, 384, 384, 474, 474, 543, 543, 598, 598, 694, 694]}, "dispersion_cm-1": {"(ζ, 0, 0)": {"ζ = 0": [0, 0, 0, 62, 65, 69, 71, 79, 99, 113, 114, 116, 117, 117, 148, 162, 172, 179, 184, 186, 186, 199, 201, 214, 218, 226, 233, 237, 242, 245, 248, 251, 276, 280, 296, 297, 378, 378, 380, 401, 414, 442, 500, 503, 507, 530, 628, 661], "ζ = 1/4*": [66, 70, 73, 80, 87, 96, 102, 104, 117, 122, 123, 128, 137, 142, 146, 151, 168, 175, 182, 184, 199, 199, 205, 215, 225, 236, 246, 247, 255, 260, 261, 268, 270, 275, 315, 317, 375, 376, 391, 392, 424, 430, 501, 504, 552, 599, 640, 646], "ζ = 1/2": [91, 92, 98, 98, 108, 109, 116, 116, 128, 128, 130, 130, 139, 139, 163, 164, 172, 172, 187, 187, 215, 215, 221, 221, 226, 227, 246, 247, 257, 258, 273, 273, 307, 307, 350, 350, 361, 361, 364, 364, 456, 456, 490, 490, 598, 598, 660, 660]}, "(ζ, ζ, 0)": {"ζ = 0": [0, 0, 0, 62, 65, 69, 71, 79, 99, 113, 114, 116, 117, 117, 148, 166, 172, 179, 182, 184, 186, 199, 201, 214, 218, 226, 233, 237, 242, 245, 248, 251, 276, 280, 296, 297, 377, 378, 380, 404, 414, 442, 500, 500, 507, 532, 628, 661], "ζ = 1/4": [77, 85, 90, 93, 100, 106, 111, 113, 114, 125, 129, 140, 146, 149, 153, 159, 159, 169, 181, 187, 194, 204, 209, 226, 235, 240, 247, 249, 261, 262, 263, 265, 302, 306, 311, 316, 358, 360, 380, 381, 452, 457, 526, 526, 580, 617, 667, 673], "ζ = 1/2": [102, 108, 111, 112, 114, 123, 125, 126, 132, 133, 136, 140, 145, 146, 158, 164, 164, 169, 173, 188, 195, 197, 217, 218, 218, 218, 234, 241, 246, 251, 264, 279, 319, 320, 326, 326, 379, 379, 384, 384, 474, 474, 543, 543, 598, 598, 694, 695]}, "(0, 0, ζ)": {"ζ = 0": [0, 0, 0, 62, 65, 69, 69, 86, 99, 113, 113, 116, 117, 117, 148, 159, 166, 172, 179, 186, 188, 199, 201, 218, 226, 232, 237, 241, 242, 245, 248, 251, 277, 280, 296, 297, 377, 378, 380, 380, 442, 446, 500, 500, 507, 507, 661, 694], "ζ = 1/4*": [17, 18, 25, 50, 52, 73, 78, 80, 96, 110, 114, 116, 119, 126, 147, 159, 167, 172, 174, 178, 198, 199, 201, 216, 226, 233, 237, 241, 243, 246, 248, 252, 277, 280, 296, 297, 377, 378, 380, 380, 442, 448, 500, 500, 507, 507, 661, 696], "ζ = 1/2": [33, 34, 36, 37, 46, 54, 85, 86, 92, 106, 115, 116, 120, 135, 147, 159, 166, 168, 172, 178, 199, 201, 204, 214, 226, 233, 237, 241, 243, 246, 248, 252, 277, 280, 296, 296, 378, 378, 380, 380, 442, 449, 500, 500, 507, 507, 661, 699]}}, "density_of_states": {"bin_width_cm-1": 40, "percent_of_modes": [0, 3, 15, 15, 11, 11, 12, 5, 4, 7, 1, 3, 3, 2, 2, 2, 3, 1]}, "mean_frequency_cm-1": 262, "mean_frequency_by_element_cm-1": {"Sr": 141, "Fe": 194, "Cr": 301, "As": 170, "O": 384}, "debye_temperature_of_the_mean_frequency_K": 503, "widest_gap_cm-1": 16, "branch_groups": [{"branches": 42, "range_cm-1": [0, 474], "kinetic_energy_percent": {"O": 30, "Sr": 29, "As": 14, "Fe": 14, "Cr": 13}}, {"branches": 4, "range_cm-1": [490, 618], "kinetic_energy_percent": {"O": 88, "Cr": 12}}, {"branches": 2, "range_cm-1": [627, 699], "kinetic_energy_percent": {"O": 93}}], "zero_point_energy_meV_per_atom": 48.8, "vibrational_free_energy_meV_per_atom": {"50 K": 49, "100 K": 46, "200 K": 34, "298 K": 12, "600 K": -95, "1000 K": -295}, "vibrational_entropy_J_per_K_mol_atoms": {"50 K": 1.7, "100 K": 7.0, "200 K": 17.4, "298 K": 25.4, "600 K": 41.4, "1000 K": 53.8}, "isochoric_heat_capacity_J_per_K_mol_atoms": {"50 K": 4.3, "100 K": 11.3, "200 K": 18.4, "298 K": 21.3, "600 K": 23.9, "1000 K": 24.5}, "isochoric_specific_heat_at_298_K_J_per_g_K": 0.42, "mean_on_site_force_constant_N_per_m": {"Sr": 117, "Fe": 138, "Cr": 330, "As": 147, "O": 164}, "rms_displacement_along_one_axis_at_298_K_Å": {"Sr": 0.078, "Fe": 0.081, "Cr": 0.063, "As": 0.079, "O": 0.087}, "rms_displacement_along_one_axis_at_0_K_Å": {"Sr": 0.039, "Fe": 0.043, "Cr": 0.037, "As": 0.04, "O": 0.059}, "rms_displacement_by_axis_at_298_K_Å": {"Sr": {"c": 0.074, "perpendicular to c": 0.079}, "Fe": {"c": 0.086, "perpendicular to c": 0.079}, "Cr": {"c": 0.072, "perpendicular to c": 0.057}, "As": {"c": 0.084, "perpendicular to c": 0.076}, "O": {"c": 0.089, "perpendicular to c": 0.086}}}, "ground_state": {"method": "r²SCAN", "program": "dft", "energy_above_hull_meV_per_atom": 0, "magnetic_order": "antiferromagnetic"}, "notes_on_the_results": {"notes": ["The zone's boundary is listed only where a wave doubles the cell. The softest mode there has 32% of its kinetic energy on As, 29% on Sr and 25% on Fe, and moves the atoms mostly perpendicular to c.", "The forces are those of its calculated antiferromagnetic order at 0 K.", "The remaining notes are on the crystal's structure and ground state.", "In its magnetic order, a distortion strains the crystal by up to 0.5%, which is averaged out in the structure that is given."]}, "run_times": {"this_property": ["r²SCAN single point, 124 runs (spin-polarised): from 64 s (32 atoms, 128 k-points) to 8.2 min (64 atoms, 64 k-points) on 16 vCPUs (AMD EPYC), summing to 8.3 h.", "r²SCAN single point, 56 runs (64 atoms, 64 k-points, spin-polarised): 3.7 to 12 min each on 16 vCPUs, summing to 5.2 h.", "PBEsol+U single point (32 atoms, 18 k-points, spin-polarised): 34 s on 4 vCPUs (AMD EPYC).", "PBEsol+U single point, 2 runs (32 atoms, spin-polarised): 34 s (96 k-points) and 40 s (100 k-points) on 16 vCPUs (AMD EPYC).", "PBEsol+U relaxation (32 atoms, 36 k-points, spin-polarised, 6 steps): 46 s on 16 vCPUs (AMD EPYC).", "PBEsol+U single point with band energies, 3 runs (32 atoms, 100 k-points, spin-polarised): from 44 s (bands at 10 k-points) to 92 s (bands at 110 k-points) on 16 vCPUs (AMD EPYC), summing to 3.4 min.", "PBEsol+U DFPT permittivity and Born charges with their ground state (32 atoms, 100 k-points, 400-point k-mesh for the field's response in a reduced basis, spin-polarised): 28 min on 32 vCPUs (Intel Xeon).", "phonopy, phonon spectrum and thermal properties from given force constants (16 atoms): 10 s on 4 vCPUs (Intel Xeon).", "phonopy, phonon density of states from given force constants (16 atoms): 4 s on 4 vCPUs (Intel Xeon).", "phonopy, phonon dispersion from given force constants (16 atoms): 1 s on 4 vCPUs (Intel Xeon).", "Together these used 232 vCPU-hours."]}}